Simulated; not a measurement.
{"formula": "HgSe", "space_group": "F-43m", "property": "the optical frequencies, with the atoms that move in each", "method": {"name": "lattice dynamics at Γ, starting from the crystal as relaxed in HSE06", "program": "our DFT code", "run_in": "HSE06", "as_run": ["Our DFT code calculated the vibrations at Γ from displacements in HSE06, for the relaxed crystal. No second code here has checked a metal's vibrations in a hybrid."], "in_general": "The harmonic frequencies at the zone centre of the primitive cell are calculated in the ground state's own method and magnetic order, for a metal or an insulator. They leave out the longitudinal shift, anharmonicity and the rest of the zone, so they can't show that a crystal is stable. Against 15 or more crystals' measurements, r²SCAN's and HSE06's highest frequency was typically 2 or 3% off, more if soft. Our DFT code gives the force constants, or VASP the forces on displaced atoms, from which our own scripts take them. The scripts impose the crystal's symmetry and the acoustic sum rule, and find the modes."}, "notes": ["Our DFT code calculated the vibrations at Γ from displacements in HSE06, for the relaxed crystal. No second code here has checked a metal's vibrations in a hybrid."], "values": {"lowest_optical_vibration_at_Γ_in_cm⁻¹": 119, "highest_vibration_at_Γ_without_the_longitudinal_shift_in_cm⁻¹": 119}, "structure": {"cell": {"a": 6.176}, "sites": [["Hg", "4a", 0, 0, 0], ["Se", "4c", 0.25, 0.25, 0.25]], "relaxed_in": "HSE06", "starting_structure": "a measured one from the Crystallography Open Database"}, "notes_on_the_results": {"notes": ["Optical vibrations at Γ in cm⁻¹: 119 (×3). Its kinetic energy is 72% Se and 28% Hg.", "Each element's frequency in cm⁻¹, if one of its atoms moved in every primitive cell, all in step, with the other atoms held, as a root mean square over sites and directions: Hg 63 and Se 101. The root mean square of all the frequencies at Γ, with the three acoustic ones as zero, is 84 cm⁻¹."]}, "run_times": {"this_calculation": ["Our DFT code, HSE06 finite-difference Γ-point phonons with their ground state (2 atoms, 15×15×15 k-mesh): 2.3 min on 32 vCPUs (AMD EPYC)."]}}